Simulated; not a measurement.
{"material": "amorphous Si₀.₉Al₀.₁O₀.₄₃N₁.₀₁ on GaN", "family": "amorphous insulators on GaN and silicon carbide", "design": {"channel": "GaN", "host": "Si", "guest": "Al", "share": 0.1, "nitrogen": 0.7}, "what": "one periodic stack of amorphous Si₀.₉Al₀.₁O₀.₄₃N₁.₀₁ and GaN(0001), with two interfaces", "formula": "Al6Ga120H18N182O27Si51", "method": "Quenched from the melt with the learned potential PET-MAD, and partly relaxed in r²SCAN with the channel's inner planes held. The barriers use this stack's line-up, HSE06 edges for the channel, and dielectric-dependent PBE0 edges for the vibrating glass. The channel is two mirrored halves, whose backs are capped with hydrogen and face each other across a gap.", "check_against_measurements": {"summary": "Barriers for holes were compared with 18 photoemission values from three groups, mostly of simple oxides on GaN. A change of insulator within one group's values was 0.63 eV off, against 1.03 eV for predicting no change, but among the metal oxides alone it was hardly better than predicting no change. Barriers for electrons failed the same check (1.6 eV off, no better than no change), and oxynitrides, the interface's own dipole and the other properties are unchecked.", "properties": {"barrier for holes": {"bar": "missed, with an error in a change of 0.63 eV, where 0.5 was allowed and predicting no change gives 1.03", "least_change_taken_as_resolved": "0.65 eV"}}, "failed": {"barrier for electrons": "an error in a change of 1.63 eV, against a bar of 0.50 and 1.60 for predicting no change"}}, "known_limit": "Against 12 measured cases on GaN and SiC, ten of this method's conduction edges were within about 0.8 eV, as often high as low. MgO's was about 3 eV too low, and that of an oxide of Al and Ti 1.5 eV too high. So a change in the barrier for electrons between insulators was no better than predicting none.", "caveats": ["By our own rule, a cell is partly crystallised if its cations' strongest Bragg peak is over half a perfect crystal's. Glassy ones have 0.15 to 0.4 of it, and some lie between.", "The hybrid's gaps of these glasses can miss those of real films by about 2 eV either way. Silica's is 9.9 eV against a measured 8.9 (Afanas'ev and Stesmans, 2000), and MgO's barriers on GaN are 2.3 eV for holes and 0.1 for electrons, against a measured 1.2 and 2.8 (Supardan and colleagues, 2019)."], "against_photoemission": "This very pair wasn't compared. In the check's Si₃N₄ on GaN, the barrier for holes is 0.53 eV above one group's measured value. Nitrogen moves the valence edge, and this design may miss by another amount.", "quench_ps": 13.8, "partly_crystallised": false, "strongest_bragg_peak_of_the_cations": 0.155, "barriers_ev": {"electrons": 1.417, "holes": 0.961}, "r2scan_gap_at_one_k_point_ev": 1.973, "largest_force_left_ev_angstrom": 0.062, "structure_from_learned_potential": {"lattice_angstrom": [[9.567, 5.524, 0.0], [-9.567, 5.524, 0.0], [0.0, 0.0, 47.395]], "sites_fractional": [["Ga", 0.9971, 0.4918, 0.5935], ["Ga", 0.1645, 0.8307, 0.5935], ["Ga", 0.0016, 0.9975, 0.5915], ["Ga", 0.168, 0.3278, 0.5942], ["Ga", 0.3345, 0.6699, 0.5937], ["Ga", 0.3352, 0.1676, 0.5882], ["Ga", 0.4965, 0.4945, 0.5947], ["Ga", 0.6666, 0.8329, 0.5913], ["Ga", 0.504, 0.0043, 0.5912], ["Ga", 0.6662, 0.3326, 0.5885], ["Ga", 0.8286, 0.6632, 0.5924], ["Ga", 0.8385, 0.1639, 0.5931], ["N", 0.1623, 0.6627, 0.5798], ["N", 0.3311, 0.9947, 0.5786], ["N", 0.1639, 0.1633, 0.5771], ["N", 0.3321, 0.4994, 0.5806], ["N", 0.5012, 0.8342, 0.578], ["N", 0.5017, 0.3361, 0.576], ["N", 0.6627, 0.6633, 0.5791], ["N", 0.8345, 0.997, 0.5781], ["N", 0.6738, 0.168, 0.5775], ["N", 0.8363, 0.5012, 0.5785], ["N", 0.9978, 0.8286, 0.5792], ["N", 0.0036, 0.3315, 0.5792], ["Ga", 0.1661, 0.6659, 0.5382], ["Ga", 0.3328, 0.9984, 0.5371], ["Ga", 0.1656, 0.1668, 0.5367], ["Ga", 0.3333, 0.4997, 0.5386], ["Ga", 0.5, 0.833, 0.5372], ["Ga", 0.5004, 0.3349, 0.5361], ["Ga", 0.6656, 0.6656, 0.5377], ["Ga", 0.8334, 0.9999, 0.5372], ["Ga", 0.6681, 0.1664, 0.5368], ["Ga", 0.8347, 0.5009, 0.5372], ["Ga", 0.9999, 0.8327, 0.5376], ["Ga", 0.0008, 0.3331, 0.5379], ["N", 0.0, 0.5, 0.5237], ["N", 0.1667, 0.8333, 0.5237], ["N", 0.0, 0.0, 0.5237], ["N", 0.1667, 0.3333, 0.5237], ["N", 0.3333, 0.6667, 0.5237], ["N", 0.3333, 0.1667, 0.5237], ["N", 0.5, 0.5, 0.5237], ["N", 0.6667, 0.8333, 0.5237], ["N", 0.5, 0.0, 0.5237], ["N", 0.6667, 0.3333, 0.5237], ["N", 0.8333, 0.6667, 0.5237], ["N", 0.8333, 0.1667, 0.5237], ["Ga", 0.0, 0.5, 0.4824], ["Ga", 0.1667, 0.8333, 0.4824], ["Ga", 0.0, 0.0, 0.4824], ["Ga", 0.1667, 0.3333, 0.4824], ["Ga", 0.3333, 0.6667, 0.4824], ["Ga", 0.3333, 0.1667, 0.4824], ["Ga", 0.5, 0.5, 0.4824], ["Ga", 0.6667, 0.8333, 0.4824], ["Ga", 0.5, 0.0, 0.4824], ["Ga", 0.6667, 0.3333, 0.4824], ["Ga", 0.8333, 0.6667, 0.4824], ["Ga", 0.8333, 0.1667, 0.4824], ["N", 0.1667, 0.6667, 0.4689], ["N", 0.3333, 1.0, 0.4689], ["N", 0.1667, 0.1667, 0.4689], ["N", 0.3333, 0.5, 0.4689], ["N", 0.5, 0.8333, 0.4689], ["N", 0.5, 0.3333, 0.4689], ["N", 0.6667, 0.6667, 0.4689], ["N", 0.8333, 1.0, 0.4689], ["N", 0.6667, 0.1667, 0.4689], ["N", 0.8333, 0.5, 0.4689], ["N", 0.0, 0.8333, 0.4689], ["N", 1.0, 0.3333, 0.4689], ["Ga", 0.1667, 0.6667, 0.4276], ["Ga", 0.3333, 1.0, 0.4276], ["Ga", 0.1667, 0.1667, 0.4276], ["Ga", 0.3333, 0.5, 0.4276], ["Ga", 0.5, 0.8333, 0.4276], ["Ga", 0.5, 0.3333, 0.4276], ["Ga", 0.6667, 0.6667, 0.4276], ["Ga", 0.8333, 1.0, 0.4276], ["Ga", 0.6667, 0.1667, 0.4276], ["Ga", 0.8333, 0.5, 0.4276], ["Ga", 0.0, 0.8333, 0.4276], ["Ga", 1.0, 0.3333, 0.4276], ["N", 0.0, 0.5, 0.4141], ["N", 0.1667, 0.8333, 0.4141], ["N", 0.0, 0.0, 0.4141], ["N", 0.1667, 0.3333, 0.4141], ["N", 0.3333, 0.6667, 0.4141], ["N", 0.3333, 0.1667, 0.4141], ["N", 0.5, 0.5, 0.4141], ["N", 0.6667, 0.8333, 0.4141], ["N", 0.5, 0.0, 0.4141], ["N", 0.6667, 0.3333, 0.4141], ["N", 0.8333, 0.6667, 0.4141], ["N", 0.8333, 0.1667, 0.4141], ["Ga", 0.0, 0.5, 0.3728], ["Ga", 0.1667, 0.8333, 0.3728], ["Ga", 0.0, 0.0, 0.3728], ["Ga", 0.1667, 0.3333, 0.3728], ["Ga", 0.3333, 0.6667, 0.3728], ["Ga", 0.3333, 0.1667, 0.3728], ["Ga", 0.5, 0.5, 0.3728], ["Ga", 0.6667, 0.8333, 0.3728], ["Ga", 0.5, 0.0, 0.3728], ["Ga", 0.6667, 0.3333, 0.3728], ["Ga", 0.8333, 0.6667, 0.3728], ["Ga", 0.8333, 0.1667, 0.3728], ["N", 0.1667, 0.6667, 0.3593], ["N", 0.3333, 1.0, 0.3593], ["N", 0.1667, 0.1667, 0.3593], ["N", 0.3333, 0.5, 0.3593], ["N", 0.5, 0.8333, 0.3593], ["N", 0.5, 0.3333, 0.3593], ["N", 0.6667, 0.6667, 0.3593], ["N", 0.8333, 1.0, 0.3593], ["N", 0.6667, 0.1667, 0.3593], ["N", 0.8333, 0.5, 0.3593], ["N", 0.0, 0.8333, 0.3593], ["N", 1.0, 0.3333, 0.3593], ["H", 0.3333, 1.0, 0.3378], ["H", 0.1667, 0.1667, 0.3378], ["H", 0.3333, 0.5, 0.3378], ["H", 0.5, 0.8333, 0.3378], ["H", 0.6667, 0.6667, 0.3378], ["H", 0.6667, 0.1667, 0.3378], ["H", 0.8333, 0.5, 0.3378], ["H", 0.0, 0.8333, 0.3378], ["H", 1.0, 0.3333, 0.3378], ["Ga", 0.0142, 0.5006, 0.9968], ["Ga", 0.1589, 0.8294, 0.0023], ["Ga", 0.9959, 0.0093, 0.0002], ["Ga", 0.1784, 0.3341, 0.9999], ["Ga", 0.3333, 0.6706, 0.9984], ["Ga", 0.3196, 0.156, 0.9961], ["Ga", 0.5024, 0.5086, 0.0003], ["Ga", 0.6702, 0.8375, 0.0016], ["Ga", 0.4957, 0.9976, 0.0027], ["Ga", 0.6723, 0.3356, 0.0006], ["Ga", 0.8342, 0.6626, 0.9967], ["Ga", 0.8338, 0.1723, 0.0013], ["N", 0.1667, 0.6653, 0.0139], ["N", 0.3283, 0.9981, 0.014], ["N", 0.1672, 0.1652, 0.0151], ["N", 0.3365, 0.5078, 0.0136], ["N", 0.4996, 0.8313, 0.0139], ["N", 0.4975, 0.3311, 0.0101], ["N", 0.6717, 0.6683, 0.0139], ["N", 0.8299, 0.0062, 0.0153], ["N", 0.6651, 0.1684, 0.0145], ["N", 0.8433, 0.5012, 0.0116], ["N", 0.9905, 0.8351, 0.0126], ["N", 0.0067, 0.3336, 0.0127], ["Ga", 0.1667, 0.6656, 0.0547], ["Ga", 0.3321, 0.0006, 0.0549], ["Ga", 0.167, 0.1663, 0.055], ["Ga", 0.3337, 0.5014, 0.0546], ["Ga", 0.4995, 0.832, 0.055], ["Ga", 0.4984, 0.332, 0.0535], ["Ga", 0.668, 0.6669, 0.0547], ["Ga", 0.8334, 0.0009, 0.0556], ["Ga", 0.6668, 0.167, 0.0555], ["Ga", 0.836, 0.5014, 0.0538], ["Ga", 0.9974, 0.8336, 0.0542], ["Ga", 0.0015, 0.3337, 0.0543], ["N", 0.0, 0.5, 0.0683], ["N", 0.1667, 0.8333, 0.0683], ["N", 0.0, 0.0, 0.0683], ["N", 0.1667, 0.3333, 0.0683], ["N", 0.3333, 0.6667, 0.0683], ["N", 0.3333, 0.1667, 0.0683], ["N", 0.5, 0.5, 0.0683], ["N", 0.6667, 0.8333, 0.0683], ["N", 0.5, 0.0, 0.0683], ["N", 0.6667, 0.3333, 0.0683], ["N", 0.8333, 0.6667, 0.0683], ["N", 0.8333, 0.1667, 0.0683], ["Ga", 0.0, 0.5, 0.1096], ["Ga", 0.1667, 0.8333, 0.1096], ["Ga", 0.0, 0.0, 0.1096], ["Ga", 0.1667, 0.3333, 0.1096], ["Ga", 0.3333, 0.6667, 0.1096], ["Ga", 0.3333, 0.1667, 0.1096], ["Ga", 0.5, 0.5, 0.1096], ["Ga", 0.6667, 0.8333, 0.1096], ["Ga", 0.5, 0.0, 0.1096], ["Ga", 0.6667, 0.3333, 0.1096], ["Ga", 0.8333, 0.6667, 0.1096], ["Ga", 0.8333, 0.1667, 0.1096], ["N", 0.1667, 0.6667, 0.1231], ["N", 0.3333, 1.0, 0.1231], ["N", 0.1667, 0.1667, 0.1231], ["N", 0.3333, 0.5, 0.1231], ["N", 0.5, 0.8333, 0.1231], ["N", 0.5, 0.3333, 0.1231], ["N", 0.6667, 0.6667, 0.1231], ["N", 0.8333, 1.0, 0.1231], ["N", 0.6667, 0.1667, 0.1231], ["N", 0.8333, 0.5, 0.1231], ["N", 0.0, 0.8333, 0.1231], ["N", 1.0, 0.3333, 0.1231], ["Ga", 0.1667, 0.6667, 0.1644], ["Ga", 0.3333, 1.0, 0.1644], ["Ga", 0.1667, 0.1667, 0.1644], ["Ga", 0.3333, 0.5, 0.1644], ["Ga", 0.5, 0.8333, 0.1644], ["Ga", 0.5, 0.3333, 0.1644], ["Ga", 0.6667, 0.6667, 0.1644], ["Ga", 0.8333, 1.0, 0.1644], ["Ga", 0.6667, 0.1667, 0.1644], ["Ga", 0.8333, 0.5, 0.1644], ["Ga", 0.0, 0.8333, 0.1644], ["Ga", 1.0, 0.3333, 0.1644], ["N", 0.0, 0.5, 0.1779], ["N", 0.1667, 0.8333, 0.1779], ["N", 0.0, 0.0, 0.1779], ["N", 0.1667, 0.3333, 0.1779], ["N", 0.3333, 0.6667, 0.1779], ["N", 0.3333, 0.1667, 0.1779], ["N", 0.5, 0.5, 0.1779], ["N", 0.6667, 0.8333, 0.1779], ["N", 0.5, 0.0, 0.1779], ["N", 0.6667, 0.3333, 0.1779], ["N", 0.8333, 0.6667, 0.1779], ["N", 0.8333, 0.1667, 0.1779], ["Ga", 0.0, 0.5, 0.2192], ["Ga", 0.1667, 0.8333, 0.2192], ["Ga", 0.0, 0.0, 0.2192], ["Ga", 0.1667, 0.3333, 0.2192], ["Ga", 0.3333, 0.6667, 0.2192], ["Ga", 0.3333, 0.1667, 0.2192], ["Ga", 0.5, 0.5, 0.2192], ["Ga", 0.6667, 0.8333, 0.2192], ["Ga", 0.5, 0.0, 0.2192], ["Ga", 0.6667, 0.3333, 0.2192], ["Ga", 0.8333, 0.6667, 0.2192], ["Ga", 0.8333, 0.1667, 0.2192], ["N", 0.1667, 0.6667, 0.2327], ["N", 0.3333, 1.0, 0.2327], ["N", 0.1667, 0.1667, 0.2327], ["N", 0.3333, 0.5, 0.2327], ["N", 0.5, 0.8333, 0.2327], ["N", 0.5, 0.3333, 0.2327], ["N", 0.6667, 0.6667, 0.2327], ["N", 0.8333, 1.0, 0.2327], ["N", 0.6667, 0.1667, 0.2327], ["N", 0.8333, 0.5, 0.2327], ["N", 0.0, 0.8333, 0.2327], ["N", 1.0, 0.3333, 0.2327], ["H", 0.3333, 1.0, 0.2542], ["H", 0.1667, 0.1667, 0.2542], ["H", 0.3333, 0.5, 0.2542], ["H", 0.5, 0.8333, 0.2542], ["H", 0.6667, 0.6667, 0.2542], ["H", 0.6667, 0.1667, 0.2542], ["H", 0.8333, 0.5, 0.2542], ["H", 0.0, 0.8333, 0.2542], ["H", 1.0, 0.3333, 0.2542], ["O", 0.49, 0.5394, 0.7922], ["O", 0.6571, 0.5091, 0.8256], ["N", 0.0455, 0.3555, 0.6819], ["N", 0.3207, 0.6858, 0.9577], ["O", 0.1674, 0.2933, 0.6331], ["N", 0.2358, 0.0785, 0.9587], ["N", 0.6186, 0.338, 0.8741], ["N", 0.7931, 0.1717, 0.9572], ["N", 0.326, 0.3015, 0.8724], ["N", 0.8784, 0.1569, 0.6326], ["N", 0.3425, 0.7221, 0.632], ["Si", 0.3344, 0.3158, 0.7311], ["Si", 0.6056, 0.8952, 0.8109], ["N", 0.8799, 0.2955, 0.7704], ["O", 0.9423, 0.6686, 0.7329], ["Si", 0.6554, 0.6306, 0.8031], ["O", 0.4533, 0.2223, 0.829], ["Si", 0.2877, 0.2136, 0.8398], ["N", 0.1598, 0.0394, 0.8343], ["Si", 0.4729, 0.6295, 0.7065], ["N", 0.5898, 0.1395, 0.9127], ["N", 0.2267, 0.4989, 0.7831], ["N", 0.9827, 0.4786, 0.6355], ["Si", 0.1973, 0.558, 0.9355], ["Si", 0.2111, 0.3376, 0.8946], ["Si", 0.6364, 0.4571, 0.947], ["Si", 0.161, 0.9177, 0.944], ["Si", 0.9534, 0.6499, 0.6985], ["Si", 0.3501, 0.1094, 0.6899], ["Si", 0.0469, 0.8776, 0.8531], ["N", 0.4521, 0.7552, 0.7258], ["N", 0.307, 0.9795, 0.7952], ["Si", 0.1878, 0.7735, 0.8943], ["Si", 0.8316, 0.377, 0.7943], ["O", 0.8036, 0.0214, 0.9154], ["O", 0.3267, 0.8686, 0.874], ["Si", 0.1499, 0.5205, 0.6978], ["Si", 0.1863, 0.1621, 0.6426], ["N", 0.5559, 0.2129, 0.7776], ["N", 0.5397, 0.02, 0.6307], ["Si", 0.5073, 0.1671, 0.7444], ["Si", 0.5076, 0.8689, 0.7521], ["O", 0.3171, 0.5758, 0.6898], ["O", 0.179, 0.2562, 0.7171], ["N", 0.5106, 0.2265, 0.6719], ["O", 0.3099, 0.3132, 0.7647], ["N", 0.0846, 0.8792, 0.7689], ["Si", 0.662, 0.8769, 0.9042], ["N", 0.0506, 0.799, 0.884], ["Si", 0.4087, 0.8474, 0.9426], ["N", 0.6838, 0.997, 0.7532], ["Si", 0.0629, 0.6262, 0.8258], ["O", 0.7985, 0.6369, 0.6324], ["Si", 0.8097, 0.8123, 0.6949], ["Si", 0.4927, 0.3223, 0.641], ["Si", 0.426, 0.9914, 0.8987], ["N", 0.5106, 0.4834, 0.6355], ["N", 0.6606, 0.2159, 0.7269], ["Si", 0.8316, 0.0318, 0.9493], ["N", 0.9024, 0.8871, 0.8643], ["N", 0.6721, 0.8418, 0.633], ["Al", 0.6995, 0.3183, 0.6942], ["O", 0.2284, 0.7297, 0.7645], ["Si", 0.1532, 0.1693, 0.9489], ["Si", 0.0497, 0.2854, 0.7142], ["Si", 0.1405, 0.9274, 0.8054], ["N", 0.5375, 0.5528, 0.9589], ["N", 0.2645, 0.3272, 0.9648], ["Si", 0.6271, 0.3622, 0.8385], ["Si", 0.8483, 0.9965, 0.6444], ["Si", 0.8783, 0.3519, 0.9426], ["N", 0.5518, 0.0227, 0.8208], ["O", 0.3321, 0.9568, 0.6952], ["O", 0.1098, 0.7884, 0.9652], ["O", 0.1441, 0.197, 0.9149], ["N", 0.0478, 0.7788, 0.8251], ["Si", 0.9077, 0.7609, 0.7562], ["Si", 0.0262, 0.4687, 0.8835], ["Si", 0.5061, 0.8575, 0.6427], ["Si", 0.7705, 0.8945, 0.8464], ["N", 0.9907, 0.0914, 0.9639], ["N", 0.6928, 0.3317, 0.9568], ["Al", 0.16, 0.6658, 0.6462], ["Si", 0.3275, 0.4199, 0.7898], ["N", 0.8971, 0.1524, 0.7268], ["Si", 0.7013, 0.7135, 0.9469], ["Si", 0.0592, 0.4497, 0.7677], ["O", 0.3775, 0.1084, 0.8887], ["Al", 0.6465, 0.6537, 0.6486], ["N", 0.2009, 0.0826, 0.673], ["O", 0.5033, 0.8633, 0.6762], ["O", 0.2336, 0.6899, 0.8195], ["N", 0.3401, 0.1939, 0.6267], ["Si", 0.4536, 0.279, 0.8914], ["Si", 0.7134, 0.1362, 0.8344], ["Si", 0.2483, 0.8868, 0.7647], ["Si", 0.8145, 0.9853, 0.7368], ["O", 0.8416, 0.9611, 0.6786], ["Si", 0.4703, 0.1047, 0.8046], ["N", 0.7774, 0.0285, 0.8237], ["Si", 0.6137, 0.1752, 0.6481], ["N", 0.4745, 0.7995, 0.7855], ["N", 0.9892, 0.5251, 0.7934], ["Si", 0.9157, 0.8292, 0.8994], ["N", 0.9995, 0.5282, 0.8538], ["N", 0.0387, 0.4608, 0.9562], ["N", 0.2837, 0.8884, 0.9239], ["N", 0.6489, 0.328, 0.6285], ["N", 0.8475, 0.8582, 0.7314], ["N", 0.87, 0.3688, 0.9063], ["N", 0.7604, 0.2402, 0.668], ["N", 0.4965, 0.9973, 0.9631], ["N", 0.7852, 0.6186, 0.9554], ["Si", 0.6225, 0.1443, 0.9478], ["Al", 0.3588, 0.8133, 0.6975], ["Si", 0.7725, 0.1809, 0.7448], ["N", 0.2906, 0.478, 0.9185], ["N", 0.7355, 0.7604, 0.9116], ["N", 0.1338, 0.6631, 0.6881], ["O", 0.094, 0.3621, 0.879], ["N", 0.7361, 0.3053, 0.8233], ["N", 0.6573, 0.7713, 0.8218], ["N", 0.1418, 0.608, 0.9053], ["N", 0.0094, 0.9999, 0.6329], ["N", 0.5066, 0.8661, 0.9136], ["Al", 0.0713, 0.9023, 0.6576], ["O", 0.6614, 0.8859, 0.8704], ["Si", 0.3866, 0.4366, 0.9411], ["O", 0.4382, 0.479, 0.7215], ["N", 0.82, 0.5002, 0.6856], ["Si", 0.2986, 0.6771, 0.79], ["N", 0.0888, 0.4443, 0.7315], ["O", 0.7414, 0.1715, 0.8673], ["Si", 0.7103, 0.2621, 0.8902], ["O", 0.414, 0.9667, 0.747], ["N", 0.7167, 0.8613, 0.9624], ["O", 0.2733, 0.3163, 0.8173], ["O", 0.0182, 0.9019, 0.9274], ["Al", 0.8166, 0.4911, 0.6462], ["N", 0.7839, 0.6839, 0.7798], ["N", 0.3905, 0.1954, 0.7241], ["O", 0.1289, 0.805, 0.6346], ["N", 0.942, 0.7849, 0.6833], ["N", 0.635, 0.6868, 0.6881], ["Si", 0.925, 0.3042, 0.6541], ["N", 0.4903, 0.372, 0.9232]]}, "structure_after_r2scan": {"lattice_angstrom": [[9.567, 5.524, 0.0], [-9.567, 5.524, 0.0], [0.0, 0.0, 47.395]], "sites_fractional": [["Ga", 0.9973, 0.4923, 0.5935], ["Ga", 0.1645, 0.8313, 0.5934], ["Ga", 0.002, 0.998, 0.5915], ["Ga", 0.1687, 0.3283, 0.5941], ["Ga", 0.335, 0.671, 0.5938], ["Ga", 0.3356, 0.1685, 0.5882], ["Ga", 0.4974, 0.495, 0.5947], ["Ga", 0.667, 0.8336, 0.5914], ["Ga", 0.5049, 0.0052, 0.5913], ["Ga", 0.6665, 0.3326, 0.5885], ["Ga", 0.8289, 0.6638, 0.5922], ["Ga", 0.8397, 0.1647, 0.5931], ["N", 0.1628, 0.6637, 0.5799], ["N", 0.3318, 0.9955, 0.5787], ["N", 0.1643, 0.1639, 0.5771], ["N", 0.3329, 0.5, 0.5807], ["N", 0.5017, 0.8352, 0.5781], ["N", 0.5023, 0.3367, 0.5761], ["N", 0.6632, 0.6641, 0.5791], ["N", 0.8351, 0.9977, 0.5782], ["N", 0.6746, 0.1686, 0.5776], ["N", 0.8365, 0.5017, 0.5785], ["N", 0.9982, 0.8293, 0.5792], ["N", 0.0044, 0.3323, 0.5792], ["Ga", 0.1661, 0.6661, 0.5381], ["Ga", 0.3329, 0.9985, 0.5372], ["Ga", 0.1656, 0.1669, 0.5367], ["Ga", 0.3333, 0.4998, 0.5386], ["Ga", 0.5001, 0.8332, 0.5373], ["Ga", 0.5005, 0.335, 0.5361], ["Ga", 0.6655, 0.6657, 0.5377], ["Ga", 0.8335, 1.0, 0.5372], ["Ga", 0.6682, 0.1665, 0.5368], ["Ga", 0.8347, 0.501, 0.5372], ["Ga", 0.9999, 0.8328, 0.5375], ["Ga", 0.0009, 0.3333, 0.5379], ["N", 0.0, 0.5, 0.5237], ["N", 0.1667, 0.8333, 0.5237], ["N", 0.0, 0.0, 0.5237], ["N", 0.1667, 0.3333, 0.5237], ["N", 0.3333, 0.6667, 0.5237], ["N", 0.3333, 0.1667, 0.5237], ["N", 0.5, 0.5, 0.5237], ["N", 0.6667, 0.8333, 0.5237], ["N", 0.5, 0.0, 0.5237], ["N", 0.6667, 0.3333, 0.5237], ["N", 0.8333, 0.6667, 0.5237], ["N", 0.8333, 0.1667, 0.5237], ["Ga", 0.0, 0.5, 0.4824], ["Ga", 0.1667, 0.8333, 0.4824], ["Ga", 0.0, 0.0, 0.4824], ["Ga", 0.1667, 0.3333, 0.4824], ["Ga", 0.3333, 0.6667, 0.4824], ["Ga", 0.3333, 0.1667, 0.4824], ["Ga", 0.5, 0.5, 0.4824], ["Ga", 0.6667, 0.8333, 0.4824], ["Ga", 0.5, 0.0, 0.4824], ["Ga", 0.6667, 0.3333, 0.4824], ["Ga", 0.8333, 0.6667, 0.4824], ["Ga", 0.8333, 0.1667, 0.4824], ["N", 0.1667, 0.6667, 0.4689], ["N", 0.3333, 1.0, 0.4689], ["N", 0.1667, 0.1667, 0.4689], ["N", 0.3333, 0.5, 0.4689], ["N", 0.5, 0.8333, 0.4689], ["N", 0.5, 0.3333, 0.4689], ["N", 0.6667, 0.6667, 0.4689], ["N", 0.8333, 1.0, 0.4689], ["N", 0.6667, 0.1667, 0.4689], ["N", 0.8333, 0.5, 0.4689], ["N", 0.0, 0.8333, 0.4689], ["N", 1.0, 0.3333, 0.4689], ["Ga", 0.1667, 0.6667, 0.4276], ["Ga", 0.3333, 1.0, 0.4276], ["Ga", 0.1667, 0.1667, 0.4276], ["Ga", 0.3333, 0.5, 0.4276], ["Ga", 0.5, 0.8333, 0.4276], ["Ga", 0.5, 0.3333, 0.4276], ["Ga", 0.6667, 0.6667, 0.4276], ["Ga", 0.8333, 1.0, 0.4276], ["Ga", 0.6667, 0.1667, 0.4276], ["Ga", 0.8333, 0.5, 0.4276], ["Ga", 0.0, 0.8333, 0.4276], ["Ga", 1.0, 0.3333, 0.4276], ["N", 0.0, 0.5, 0.4141], ["N", 0.1667, 0.8333, 0.4141], ["N", 0.0, 0.0, 0.4141], ["N", 0.1667, 0.3333, 0.4141], ["N", 0.3333, 0.6667, 0.4141], ["N", 0.3333, 0.1667, 0.4141], ["N", 0.5, 0.5, 0.4141], ["N", 0.6667, 0.8333, 0.4141], ["N", 0.5, 0.0, 0.4141], ["N", 0.6667, 0.3333, 0.4141], ["N", 0.8333, 0.6667, 0.4141], ["N", 0.8333, 0.1667, 0.4141], ["Ga", 0.0, 0.5, 0.3728], ["Ga", 0.1667, 0.8333, 0.3728], ["Ga", 0.0, 0.0, 0.3728], ["Ga", 0.1667, 0.3333, 0.3728], ["Ga", 0.3333, 0.6667, 0.3728], ["Ga", 0.3333, 0.1667, 0.3728], ["Ga", 0.5, 0.5, 0.3728], ["Ga", 0.6667, 0.8333, 0.3728], ["Ga", 0.5, 0.0, 0.3728], ["Ga", 0.6667, 0.3333, 0.3728], ["Ga", 0.8333, 0.6667, 0.3728], ["Ga", 0.8333, 0.1667, 0.3728], ["N", 0.1667, 0.6667, 0.3593], ["N", 0.3333, 1.0, 0.3593], ["N", 0.1667, 0.1667, 0.3593], ["N", 0.3333, 0.5, 0.3593], ["N", 0.5, 0.8333, 0.3593], ["N", 0.5, 0.3333, 0.3593], ["N", 0.6667, 0.6667, 0.3593], ["N", 0.8333, 1.0, 0.3593], ["N", 0.6667, 0.1667, 0.3593], ["N", 0.8333, 0.5, 0.3593], ["N", 0.0, 0.8333, 0.3593], ["N", 1.0, 0.3333, 0.3593], ["H", 0.3333, 1.0, 0.3378], ["H", 0.1667, 0.1667, 0.3378], ["H", 0.3333, 0.5, 0.3378], ["H", 0.5, 0.8333, 0.3378], ["H", 0.6667, 0.6667, 0.3378], ["H", 0.6667, 0.1667, 0.3378], ["H", 0.8333, 0.5, 0.3378], ["H", 0.0, 0.8333, 0.3378], ["H", 1.0, 0.3333, 0.3378], ["Ga", 0.012, 0.5008, 0.9969], ["Ga", 0.1581, 0.8299, 0.0025], ["Ga", 0.9958, 0.011, 0.0001], ["Ga", 0.1787, 0.3353, 0.9999], ["Ga", 0.3309, 0.6713, 0.9986], ["Ga", 0.3194, 0.1558, 0.9964], ["Ga", 0.5016, 0.51, 0.0002], ["Ga", 0.6717, 0.8377, 0.0017], ["Ga", 0.4957, 0.9974, 0.0024], ["Ga", 0.6702, 0.3348, 0.0003], ["Ga", 0.8337, 0.6624, 0.9971], ["Ga", 0.8338, 0.1728, 0.001], ["N", 0.1645, 0.6654, 0.0141], ["N", 0.3284, 0.9982, 0.014], ["N", 0.1675, 0.1664, 0.015], ["N", 0.3363, 0.5089, 0.0137], ["N", 0.4999, 0.8315, 0.0137], ["N", 0.4972, 0.3323, 0.0099], ["N", 0.6714, 0.6682, 0.0141], ["N", 0.8305, 0.0079, 0.0154], ["N", 0.6652, 0.1688, 0.0142], ["N", 0.8413, 0.5, 0.0117], ["N", 0.9901, 0.8363, 0.0127], ["N", 0.0064, 0.3343, 0.0125], ["Ga", 0.1662, 0.6656, 0.0548], ["Ga", 0.3322, 0.0006, 0.0548], ["Ga", 0.167, 0.1664, 0.055], ["Ga", 0.3336, 0.5016, 0.0547], ["Ga", 0.4995, 0.832, 0.0548], ["Ga", 0.4984, 0.3322, 0.0534], ["Ga", 0.668, 0.6669, 0.0547], ["Ga", 0.8335, 0.0013, 0.0556], ["Ga", 0.6669, 0.167, 0.0553], ["Ga", 0.8358, 0.5011, 0.0538], ["Ga", 0.9971, 0.8338, 0.0542], ["Ga", 0.0015, 0.3338, 0.0542], ["N", 0.0, 0.5, 0.0683], ["N", 0.1667, 0.8333, 0.0683], ["N", 0.0, 0.0, 0.0683], ["N", 0.1667, 0.3333, 0.0683], ["N", 0.3333, 0.6667, 0.0683], ["N", 0.3333, 0.1667, 0.0683], ["N", 0.5, 0.5, 0.0683], ["N", 0.6667, 0.8333, 0.0683], ["N", 0.5, 0.0, 0.0683], ["N", 0.6667, 0.3333, 0.0683], ["N", 0.8333, 0.6667, 0.0683], ["N", 0.8333, 0.1667, 0.0683], ["Ga", 0.0, 0.5, 0.1096], ["Ga", 0.1667, 0.8333, 0.1096], ["Ga", 0.0, 0.0, 0.1096], ["Ga", 0.1667, 0.3333, 0.1096], ["Ga", 0.3333, 0.6667, 0.1096], ["Ga", 0.3333, 0.1667, 0.1096], ["Ga", 0.5, 0.5, 0.1096], ["Ga", 0.6667, 0.8333, 0.1096], ["Ga", 0.5, 0.0, 0.1096], ["Ga", 0.6667, 0.3333, 0.1096], ["Ga", 0.8333, 0.6667, 0.1096], ["Ga", 0.8333, 0.1667, 0.1096], ["N", 0.1667, 0.6667, 0.1231], ["N", 0.3333, 1.0, 0.1231], ["N", 0.1667, 0.1667, 0.1231], ["N", 0.3333, 0.5, 0.1231], ["N", 0.5, 0.8333, 0.1231], ["N", 0.5, 0.3333, 0.1231], ["N", 0.6667, 0.6667, 0.1231], ["N", 0.8333, 1.0, 0.1231], ["N", 0.6667, 0.1667, 0.1231], ["N", 0.8333, 0.5, 0.1231], ["N", 0.0, 0.8333, 0.1231], ["N", 1.0, 0.3333, 0.1231], ["Ga", 0.1667, 0.6667, 0.1644], ["Ga", 0.3333, 1.0, 0.1644], ["Ga", 0.1667, 0.1667, 0.1644], ["Ga", 0.3333, 0.5, 0.1644], ["Ga", 0.5, 0.8333, 0.1644], ["Ga", 0.5, 0.3333, 0.1644], ["Ga", 0.6667, 0.6667, 0.1644], ["Ga", 0.8333, 1.0, 0.1644], ["Ga", 0.6667, 0.1667, 0.1644], ["Ga", 0.8333, 0.5, 0.1644], ["Ga", 0.0, 0.8333, 0.1644], ["Ga", 1.0, 0.3333, 0.1644], ["N", 0.0, 0.5, 0.1779], ["N", 0.1667, 0.8333, 0.1779], ["N", 0.0, 0.0, 0.1779], ["N", 0.1667, 0.3333, 0.1779], ["N", 0.3333, 0.6667, 0.1779], ["N", 0.3333, 0.1667, 0.1779], ["N", 0.5, 0.5, 0.1779], ["N", 0.6667, 0.8333, 0.1779], ["N", 0.5, 0.0, 0.1779], ["N", 0.6667, 0.3333, 0.1779], ["N", 0.8333, 0.6667, 0.1779], ["N", 0.8333, 0.1667, 0.1779], ["Ga", 0.0, 0.5, 0.2192], ["Ga", 0.1667, 0.8333, 0.2192], ["Ga", 0.0, 0.0, 0.2192], ["Ga", 0.1667, 0.3333, 0.2192], ["Ga", 0.3333, 0.6667, 0.2192], ["Ga", 0.3333, 0.1667, 0.2192], ["Ga", 0.5, 0.5, 0.2192], ["Ga", 0.6667, 0.8333, 0.2192], ["Ga", 0.5, 0.0, 0.2192], ["Ga", 0.6667, 0.3333, 0.2192], ["Ga", 0.8333, 0.6667, 0.2192], ["Ga", 0.8333, 0.1667, 0.2192], ["N", 0.1667, 0.6667, 0.2327], ["N", 0.3333, 1.0, 0.2327], ["N", 0.1667, 0.1667, 0.2327], ["N", 0.3333, 0.5, 0.2327], ["N", 0.5, 0.8333, 0.2327], ["N", 0.5, 0.3333, 0.2327], ["N", 0.6667, 0.6667, 0.2327], ["N", 0.8333, 1.0, 0.2327], ["N", 0.6667, 0.1667, 0.2327], ["N", 0.8333, 0.5, 0.2327], ["N", 0.0, 0.8333, 0.2327], ["N", 1.0, 0.3333, 0.2327], ["H", 0.3333, 1.0, 0.2542], ["H", 0.1667, 0.1667, 0.2542], ["H", 0.3333, 0.5, 0.2542], ["H", 0.5, 0.8333, 0.2542], ["H", 0.6667, 0.6667, 0.2542], ["H", 0.6667, 0.1667, 0.2542], ["H", 0.8333, 0.5, 0.2542], ["H", 0.0, 0.8333, 0.2542], ["H", 1.0, 0.3333, 0.2542], ["O", 0.4884, 0.5471, 0.7919], ["O", 0.6514, 0.5131, 0.8256], ["N", 0.045, 0.3594, 0.6821], ["N", 0.3106, 0.6866, 0.9585], ["O", 0.1685, 0.2944, 0.633], ["N", 0.2386, 0.0837, 0.9585], ["N", 0.6101, 0.339, 0.8737], ["N", 0.7907, 0.1711, 0.9562], ["N", 0.3229, 0.3153, 0.8714], ["N", 0.8784, 0.1586, 0.6328], ["N", 0.343, 0.7234, 0.6322], ["Si", 0.3334, 0.3198, 0.7309], ["Si", 0.6039, 0.9007, 0.811], ["N", 0.879, 0.3011, 0.7707], ["O", 0.9412, 0.6718, 0.7328], ["Si", 0.6537, 0.636, 0.8027], ["O", 0.4488, 0.228, 0.8287], ["Si", 0.2845, 0.2222, 0.8391], ["N", 0.1583, 0.0465, 0.8338], ["Si", 0.4737, 0.6345, 0.7065], ["N", 0.5784, 0.1342, 0.9118], ["N", 0.2256, 0.5059, 0.783], ["N", 0.9824, 0.4798, 0.6355], ["Si", 0.1911, 0.561, 0.9358], ["Si", 0.2066, 0.3446, 0.8945], ["Si", 0.633, 0.4582, 0.9468], ["Si", 0.1618, 0.9214, 0.9444], ["Si", 0.9524, 0.6522, 0.6985], ["Si", 0.3501, 0.1115, 0.6901], ["Si", 0.0472, 0.885, 0.8527], ["N", 0.4522, 0.7598, 0.726], ["N", 0.3052, 0.9854, 0.7948], ["Si", 0.1888, 0.7789, 0.8943], ["Si", 0.8331, 0.3826, 0.795], ["O", 0.808, 0.0185, 0.9151], ["O", 0.3323, 0.8839, 0.8749], ["Si", 0.149, 0.5242, 0.698], ["Si", 0.1872, 0.1635, 0.6426], ["N", 0.554, 0.218, 0.7776], ["N", 0.5407, 0.0217, 0.6308], ["Si", 0.5077, 0.1736, 0.7445], ["Si", 0.5064, 0.8738, 0.7524], ["O", 0.317, 0.5828, 0.69], ["O", 0.1784, 0.2604, 0.7168], ["N", 0.511, 0.2287, 0.672], ["O", 0.3096, 0.3196, 0.7644], ["N", 0.0832, 0.8838, 0.7686], ["Si", 0.6655, 0.8702, 0.9044], ["N", 0.0559, 0.8089, 0.8836], ["Si", 0.4137, 0.8444, 0.9423], ["N", 0.683, 0.0014, 0.7535], ["Si", 0.0616, 0.6329, 0.8256], ["O", 0.7995, 0.6392, 0.6323], ["Si", 0.8108, 0.8161, 0.695], ["Si", 0.4938, 0.3234, 0.641], ["Si", 0.4087, 0.0105, 0.8991], ["N", 0.5125, 0.4848, 0.6357], ["N", 0.6605, 0.2207, 0.7269], ["Si", 0.8345, 0.0329, 0.9489], ["N", 0.9032, 0.8921, 0.8643], ["N", 0.6729, 0.8436, 0.6331], ["Al", 0.6994, 0.3213, 0.6942], ["O", 0.2262, 0.7351, 0.7646], ["Si", 0.1557, 0.1751, 0.9487], ["Si", 0.0486, 0.289, 0.7143], ["Si", 0.1394, 0.9339, 0.8048], ["N", 0.5369, 0.559, 0.9589], ["N", 0.2656, 0.3332, 0.9647], ["Si", 0.6231, 0.3667, 0.8379], ["Si", 0.8488, 0.9985, 0.6444], ["Si", 0.8711, 0.3527, 0.9423], ["N", 0.55, 0.029, 0.8206], ["O", 0.3325, 0.9587, 0.6953], ["O", 0.1092, 0.7926, 0.9655], ["O", 0.1458, 0.2037, 0.9147], ["N", 0.0481, 0.7862, 0.8249], ["Si", 0.9064, 0.7646, 0.7559], ["Si", 0.0192, 0.4734, 0.8835], ["Si", 0.5067, 0.8592, 0.6429], ["Si", 0.7701, 0.8994, 0.8463], ["N", 0.9937, 0.0969, 0.9639], ["N", 0.6864, 0.3286, 0.9562], ["Al", 0.1602, 0.6679, 0.6464], ["Si", 0.3266, 0.4276, 0.7892], ["N", 0.8968, 0.1564, 0.7273], ["Si", 0.7055, 0.7154, 0.947], ["Si", 0.0583, 0.4552, 0.7678], ["O", 0.3607, 0.1227, 0.8904], ["Al", 0.6479, 0.6557, 0.6488], ["N", 0.2011, 0.085, 0.6731], ["O", 0.5048, 0.8663, 0.6763], ["O", 0.2323, 0.6961, 0.8198], ["N", 0.3413, 0.1953, 0.6267], ["Si", 0.449, 0.2944, 0.8907], ["Si", 0.7107, 0.1414, 0.8344], ["Si", 0.2477, 0.8928, 0.7645], ["Si", 0.8137, 0.989, 0.737], ["O", 0.8429, 0.9642, 0.6785], ["Si", 0.468, 0.1094, 0.8043], ["N", 0.7749, 0.034, 0.8243], ["Si", 0.6147, 0.1765, 0.6484], ["N", 0.4718, 0.8058, 0.7858], ["N", 0.9891, 0.5308, 0.7936], ["Si", 0.9193, 0.8338, 0.8992], ["N", 0.9963, 0.5349, 0.8538], ["N", 0.0311, 0.4628, 0.956], ["N", 0.2847, 0.8926, 0.924], ["N", 0.65, 0.3288, 0.6286], ["N", 0.8472, 0.8619, 0.7314], ["N", 0.8608, 0.3722, 0.9063], ["N", 0.7604, 0.2403, 0.6685], ["N", 0.4948, 0.996, 0.9629], ["N", 0.7823, 0.6149, 0.9563], ["Si", 0.6187, 0.1404, 0.947], ["Al", 0.3604, 0.8159, 0.6976], ["Si", 0.7716, 0.1852, 0.7452], ["N", 0.285, 0.4825, 0.9187], ["N", 0.743, 0.7591, 0.9116], ["N", 0.1316, 0.6657, 0.6882], ["O", 0.0847, 0.3647, 0.88], ["N", 0.7327, 0.3102, 0.8234], ["N", 0.6593, 0.7786, 0.8209], ["N", 0.1369, 0.6129, 0.9054], ["N", 0.0101, 0.0019, 0.6331], ["N", 0.5156, 0.8429, 0.9174], ["Al", 0.0722, 0.9044, 0.6578], ["O", 0.6611, 0.8832, 0.8707], ["Si", 0.3852, 0.4454, 0.941], ["O", 0.4375, 0.4827, 0.7211], ["N", 0.8192, 0.5029, 0.6854], ["Si", 0.2967, 0.6837, 0.7902], ["N", 0.0875, 0.4478, 0.7316], ["O", 0.737, 0.176, 0.8673], ["Si", 0.7017, 0.2636, 0.8898], ["O", 0.4142, 0.9717, 0.7471], ["N", 0.7288, 0.8639, 0.9632], ["O", 0.2693, 0.3229, 0.8165], ["O", 0.0202, 0.9052, 0.9275], ["Al", 0.8174, 0.4941, 0.6461], ["N", 0.782, 0.6848, 0.7794], ["N", 0.3892, 0.1991, 0.724], ["O", 0.1286, 0.8064, 0.6346], ["N", 0.9421, 0.7878, 0.6833], ["N", 0.6357, 0.6912, 0.6883], ["Si", 0.9248, 0.306, 0.6543], ["N", 0.4888, 0.3812, 0.9228]]}, "definitions": "The barrier for holes is the channel's valence edge less the insulator's, and that for electrons is the insulator's conduction edge less the channel's. By our own rule, the glass's valence edge passes over one filled level for every 20 anions, which in oxides usually puts it 0.2 to 0.7 eV under the highest, and with nitrogen can put it further. Its conduction edge passes over up to as many empty levels that are spread over fewer than ten atoms.", "run_times": ["r²SCAN and HSE06 on the channel's crystal (4 atoms): 11 s on 16 vCPUs (Intel Xeon).", "melt, quench and vibrations of the glass with PET-MAD, 6 runs (127 atoms): 2,326 to 2,972 s each on 4 vCPUs (AMD EPYC).", "r²SCAN relaxation of the glass in the DFT code, 6 runs (127 atoms): 97 to 188 s each on 16 vCPUs (AMD EPYC, Intel Xeon).", "levels of the glass in the DFT code, once with HSE06 and twice with dielectric-dependent PBE0, 6 runs (127 atoms): 137 to 743 s each on 16 vCPUs (AMD EPYC, Intel Xeon).", "melt and quench of the insulator on the channel with PET-MAD, 10 runs (314 atoms): 1,447 to 2,770 s each on 16 vCPUs (AMD EPYC).", "r²SCAN relaxation of the stack in the DFT code, 10 runs (404 atoms): 305 to 1,534 s each on 16 vCPUs (AMD EPYC, Intel Xeon)."]}